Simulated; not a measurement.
{"formula": "Ti2Pt2SnGe", "space_group": "Pm", "property": "electric field gradients and quadrupole couplings", "method": {"name": "r²SCAN", "program": "dft", "known_error": "In our tests on 74 crystals, 83 quadrupole couplings of various elements lay typically 10% from the measured ones, and within 25% four times in five, though small ones can be far off."}, "notes": ["The gradients are for atoms at rest. Vzz is the tensor's principal value of largest size. A coupling is the size of eQVzz/h, for the isotope's tabulated quadrupole moment Q (Stone, IAEA, INDC(NDS)-0833, 2021). A site's number counts its element's sites in the structure's order.", "Spin–orbit coupling is left out, which can move the gradients at and beside Pt and Sn. In our tests it moved some heavy elements' by next to nothing, and Bi's in Bi₂Se₃ by over half.", "The remaining notes are on the crystal's structure and ground state.", "In an intermetallic compound, boride, carbide or silicide of a transition metal, the gap in r²SCAN can be too wide as well as too narrow.", "With spin–orbit coupling a gap in r²SCAN is usually too narrow, so it needn't be nearer the real one than the gap without."], "caution": "Some of these results are doubtful; see the notes after them.", "structure": {"cell": {"a": 10.514, "b": 4.29, "c": 10.526, "beta": 109.48}, "sites": [["Ti", "1a", 0, 0, 0], ["Ti", "1a", 0.2435, 0, 0.7521], ["Ti", "1a", 0.4926, 0, 0.4881], ["Ti", "1a", 0.7494, 0, 0.2471], ["Ti", "1b", 0.1206, 0.5, 0.3655], ["Ti", "1b", 0.3693, 0.5, 0.1218], ["Ti", "1b", 0.6267, 0.5, 0.8766], ["Ti", "1b", 0.8681, 0.5, 0.6213], ["Pt", "1a", 0.2421, 0, 0.9986], ["Pt", "1a", 0.4968, 0, 0.7473], ["Pt", "1a", 0.738, 0, 0.4892], ["Pt", "1a", 0.9986, 0, 0.2421], ["Pt", "1b", 0.1192, 0.5, 0.6302], ["Pt", "1b", 0.3688, 0.5, 0.3628], ["Pt", "1b", 0.6299, 0.5, 0.129], ["Pt", "1b", 0.8788, 0.5, 0.8791], ["Sn", "1a", 0.4973, 0, 0.9994], ["Sn", "1a", 0.7478, 0, 0.7465], ["Sn", "1a", 0.9956, 0, 0.496], ["Sn", "1b", 0.3692, 0.5, 0.6192], ["Ge", "1a", 0.2459, 0, 0.2451], ["Ge", "1b", 0.1215, 0.5, 0.8749], ["Ge", "1b", 0.6198, 0.5, 0.3696], ["Ge", "1b", 0.8741, 0.5, 0.1229]], "relaxed_in": "r²SCAN", "starting_structure": "a calculated one from the Open Quantum Materials Database"}, "values": {"sites": {"Ti1": {"Vzz_1e21_V_per_m2": 0.26, "asymmetry": 0.52, "Vzz_axis": "along b", "isotope": "49Ti", "quadrupole_coupling_size_MHz": 1.56, "highest_NQR_line_MHz": 0.325}, "Ti2": {"Vzz_1e21_V_per_m2": 0.31, "asymmetry": 0.48, "Vzz_axis": "towards a neighbouring Pt", "isotope": "49Ti", "quadrupole_coupling_size_MHz": 1.86, "highest_NQR_line_MHz": 0.388}, "Ti3": {"Vzz_1e21_V_per_m2": 0.53, "asymmetry": 0.33, "Vzz_axis": "towards a neighbouring Pt", "isotope": "49Ti", "quadrupole_coupling_size_MHz": 3.16, "highest_NQR_line_MHz": 0.669}, "Ti4": {"Vzz_1e21_V_per_m2": -0.44, "asymmetry": 0.98, "isotope": "49Ti", "quadrupole_coupling_size_MHz": 2.63, "highest_NQR_line_MHz": 0.505}, "Ti5": {"Vzz_1e21_V_per_m2": 1.08, "asymmetry": 0.05, "Vzz_axis": "towards a neighbouring Pt", "isotope": "49Ti", "quadrupole_coupling_size_MHz": 6.47, "highest_NQR_line_MHz": 1.39}, "Ti6": {"Vzz_1e21_V_per_m2": 0.58, "asymmetry": 0.39, "Vzz_axis": "at 84° to its shortest bond (to Pt)", "isotope": "49Ti", "quadrupole_coupling_size_MHz": 3.49, "highest_NQR_line_MHz": 0.736}, "Ti7": {"Vzz_1e21_V_per_m2": -0.29, "asymmetry": 0.84, "Vzz_axis": "at 30° to its shortest bond (to Pt)", "isotope": "49Ti", "quadrupole_coupling_size_MHz": 1.76, "highest_NQR_line_MHz": 0.349}, "Ti8": {"Vzz_1e21_V_per_m2": 0.55, "asymmetry": 0.45, "Vzz_axis": "at 64° to its shortest bond (to Pt)", "isotope": "49Ti", "quadrupole_coupling_size_MHz": 3.26, "highest_NQR_line_MHz": 0.683}, "Pt1": {"Vzz_1e21_V_per_m2": null}, "Pt2": {"Vzz_1e21_V_per_m2": null}, "Pt3": {"Vzz_1e21_V_per_m2": null}, "Pt4": {"Vzz_1e21_V_per_m2": null}, "Pt5": {"Vzz_1e21_V_per_m2": null}, "Pt6": {"Vzz_1e21_V_per_m2": null}, "Pt7": {"Vzz_1e21_V_per_m2": null}, "Pt8": {"Vzz_1e21_V_per_m2": null}, "Sn1": {"Vzz_1e21_V_per_m2": -0.59, "asymmetry": 0.29}, "Sn2": {"Vzz_1e21_V_per_m2": -1.8, "asymmetry": 0.96}, "Sn3": {"Vzz_1e21_V_per_m2": 1.73, "asymmetry": 0.18}, "Sn4": {"Vzz_1e21_V_per_m2": 1.67, "asymmetry": 0.81}, "Ge1": {"Vzz_1e21_V_per_m2": -0.62, "asymmetry": 0.54, "isotope": "73Ge", "quadrupole_coupling_size_MHz": 2.94, "highest_NQR_line_MHz": 0.479}, "Ge2": {"Vzz_1e21_V_per_m2": -1.36, "asymmetry": 0.02, "isotope": "73Ge", "quadrupole_coupling_size_MHz": 6.44, "highest_NQR_line_MHz": 1.07}, "Ge3": {"Vzz_1e21_V_per_m2": 1.16, "asymmetry": 0.63, "isotope": "73Ge", "quadrupole_coupling_size_MHz": 5.52, "highest_NQR_line_MHz": 0.889}, "Ge4": {"Vzz_1e21_V_per_m2": 0.82, "asymmetry": 0.6, "isotope": "73Ge", "quadrupole_coupling_size_MHz": 3.89, "highest_NQR_line_MHz": 0.628}}}, "ground_state": {"method": "r²SCAN", "program": "dft", "energy_above_hull_meV_per_atom": 16, "magnetic_order": "none"}, "notes_on_the_results": {"notes": ["In 10²¹ V/m², Vzz comes out as +1.84 (asymmetry 0.65) at Pt1, +1.8 (asymmetry 0.17) at Pt2, −2.56 (asymmetry 0.69) at Pt3, +1.67 (asymmetry 0.02) at Pt4, +0.59 (asymmetry 0.18) at Pt5, +1.28 (asymmetry 0.26) at Pt6, −3.02 (asymmetry 0.33) at Pt7 and −3.39 (asymmetry 0.79) at Pt8. That isn't given as a value, since it's what is left of large parts that cancel, on which our codes have disagreed.", "Where the asymmetry is near 1, Vzz's sign and axis say little.", "The remaining notes are on the crystal's structure and ground state.", "The ground state's band edges weren't searched for again with spin–orbit coupling, so its gap with that may be too wide."]}, "run_times": {"this_property": ["r²SCAN single point with electric field gradients (24 atoms, 84 k-points): 34 s on 16 vCPUs (AMD EPYC)."]}}